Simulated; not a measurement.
{"formula": "Pb4InSb3O13", "space_group": "R3m", "property": "band gap", "method": {"name": "HSE06, without phonons or spin–orbit coupling, but for the values that name the coupling", "program": "dft", "known_error": "In our tests on 31 oxides and halides of Zn, Cd, Ga, In, Ge, Sn or Sb, HSE06's gap was nearly always narrower than the measured one, by 0.55 eV on average."}, "notes": ["HSE06's band edges were sought on its k-mesh, at points where the ground state's bands lie at or near their edges, and where its own levels pointed to a narrower gap. So a place that symmetry doesn't fix is usually taken from those bands, and is only rough.", "The change that spin–orbit coupling makes to the gap is from HSE06 made self-consistent with it.", "Coordinates of k are in the reciprocal axes of the conventional cell."], "values": {"band_gap_eV": 2.37, "gap_type": "indirect", "valence_top_at": "near k = (0.33, 0, 1.33)", "conduction_bottom_at": "Γ", "least_direct_gap_eV": 2.7, "least_direct_gap_at": "Γ", "band_gap_with_spin_orbit_eV": 2.25, "least_direct_gap_with_spin_orbit_eV": 2.58}, "structure": {"cell": {"a": 7.522, "c": 18.351}, "sites": [["Pb", "3a", 0, 0, 0], ["Pb", "9b", 0.1668, 0.8332, 0.8303], ["In", "3a", 0, 0, 0.4972], ["Sb", "9b", 0.1672, 0.8328, 0.3303], ["O", "3a", 0, 0, 0.8763], ["O", "9b", 0.1304, 0.8696, 0.6817], ["O", "9b", 0.1426, 0.8574, 0.4357], ["O", "9b", 0.193, 0.807, 0.2259], ["O", "9b", 0.2019, 0.7981, 0.9782]], "relaxed_in": "r²SCAN", "starting_structure": "a calculated one from the Materials Project"}, "ground_state": {"method": "r²SCAN", "program": "dft", "energy_above_hull_meV_per_atom": 0, "band_gap_eV": 1.76, "band_gap_with_spin_orbit_eV": 1.64, "magnetic_order": "none"}, "run_times": {"this_property": ["HSE06 single point with band energies, 2 runs (21 atoms): 35 s (16 k-points, bands at 1 k-point) and 59 s (3×3×3 k-mesh, bands at 3 k-points) on 16 vCPUs (Intel Xeon).", "HSE06+SOC single point with band energies (21 atoms, 16 k-points, bands at 1 k-point): 2.2 min on 32 vCPUs (Intel Xeon).", "Together these used 94 vCPU-minutes."]}}